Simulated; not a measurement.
{"formula": "AgScZrSe4", "space_group": "Imma", "property": "relaxed structure and formation energy", "method": {"name": "r²SCAN+rVV10", "program": "dft"}, "notes": ["A learned potential took the relaxation's first steps, and DFT finished it. No distortion of lower symmetry was looked for, except any that an order of spins or orbitals brings, so the crystal may be unstable against one.", "The hull is built from a list of measured and predicted phases of these elements, in the same method. Most of those were relaxed by a learned potential and then loosely by DFT, which in a few left the potential's cell as it was.", "In our tests the cohesive energies of 22 transition metals missed by 0.4 eV per atom on average, and a compound carries its elements' errors in proportion.", "A label such as Se1 counts that element's sites, in the structure's order.", "Our list of phases has no other structure of this formula, so none was compared.", "r²SCAN+rVV10 puts Cu's and Ag's filled d levels too high, so such a compound's gap is typically 0.6 to 1.1 eV too narrow, and can close."], "caution": "Some of these results are doubtful; see the notes after them.", "structure": {"cell": {"a": 7.889, "b": 7.914, "c": 11.181}, "sites": [["Ag", "4e", 0, 0.25, 0.6204], ["Sc", "4a", 0, 0, 0], ["Zr", "4c", 0.25, 0.25, 0.25], ["Se", "8h", 0, 0.0162, 0.2434], ["Se", "8i", 0.2318, 0.25, 0.0106]], "relaxed_in": "r²SCAN+rVV10", "before_relaxation": {"source": "a calculated one from the Alexandria database", "space_group": "Imma", "cell": {"a": 7.955, "b": 8.021, "c": 11.293}, "sites": [["Ag", "4e", 0, 0.25, 0.621], ["Sc", "4a", 0, 0, 0], ["Zr", "4c", 0.25, 0.25, 0.25], ["Se", "8h", 0, 0.0173, 0.243], ["Se", "8i", 0.2307, 0.25, 0.011]]}}, "values": {"formation_energy_eV_per_atom": -1.401, "energy_above_hull_meV_per_atom": 6, "cohesive_energy_eV_per_atom": 4.85, "band_gap_eV": 0.47, "gap_is_direct": true, "least_direct_gap_eV": 0.47, "density_g_per_cm3": 5.33, "volume_Å3_per_atom": 24.93, "magnetic_order": "none", "dimensions_of_bonding": 3, "is_polar": false, "nearest_neighbours_Å": {"Ag–Se": 2.57, "Zr–Se": 2.68, "Sc–Se": 2.7}, "neighbours": {"Ag": "4 Se (2 at 2.57 and 2 at 2.60 Å) [AgSe₄ tetrahedron]", "Sc": "6 Se (4 at 2.70 and 2 at 2.72 Å) [ScSe₆ octahedron, angles 85 to 95°]", "Zr": "6 Se (2 at 2.68 and 4 at 2.71 Å) [ZrSe₆ octahedron, angles 86 to 94°]", "Se1": "1 Ag at 2.60 Å, 2 Zr at 2.71 Å and 1 Sc at 2.72 Å", "Se2": "1 Ag at 2.57 Å, 1 Zr at 2.68 Å and 2 Sc at 2.70 Å"}, "shortest_distances_of_other_pairs_Å": {"Zr–Zr": 3.94, "Sc–Zr": 3.95, "Sc–Sc": 3.96}, "lowest_mixture_of_other_formulas": [{"formula": "AgScSe2", "space_group": "P-3m1", "share_of_atoms": 0.571, "formation_energy_eV_per_atom": -1.285, "structure_is_from": "the Materials Project"}, {"formula": "ZrSe2", "space_group": "P-3m1", "share_of_atoms": 0.429, "formation_energy_eV_per_atom": -1.57, "structure_is_from": "the Materials Project"}], "energy_above_that_mixture_meV_per_atom": 6}, "notes_on_the_results": {"notes": ["With a gap as narrow as this crystal's, r²SCAN+rVV10 can put the wrong valley lowest, as it does in Ge.", "Through its 4 Se, Ag shares corners with 6 Sc and 6 Zr. Through its 6 Se, Sc shares edges with 2 Sc and 4 Zr, and corners with 6 Ag. Through its 6 Se, Zr shares edges with 4 Sc and 2 Zr, and corners with 6 Ag.", "The formation energy is relative to fcc Ag, hcp Sc (ferromagnetic in r²SCAN+rVV10, unlike the real metal; the moments lower that metal by about 40 meV per Sc atom), ω-Zr (lower in r²SCAN+rVV10 than its usual form) and trigonal Se.", "The relaxed crystal is itself among the listed phases, one from Alexandria.", "No moments survive from a start with parallel spins.", "The band gap is direct, at Γ."], "on_the_method": {"known_error": "On compounds with a large volume per atom in our tests, it missed measured formation enthalpies by 0.06 eV per atom and volumes by 1.7% on average. Its competing phases and elements may have used any of our builds. Put on one zero, their energies agreed within 0.13 meV per atom in nine of ten, but about one magnetic run in fifty ended in another state."}}, "run_times": {"relaxation_and_ground_state": ["The learned potential PET-MAD, first guess at the structure, which DFT may not use (14 atoms): 11 s on 4 vCPUs (AMD EPYC).", "r²SCAN+rVV10 single point, 3 runs (14 atoms): from 16 s (5×5×5 k-mesh) to 20 s (3×3×3 k-mesh, spin-polarised) on 4 vCPUs (AMD EPYC), summing to 55 s.", "r²SCAN+rVV10 relaxation (14 atoms, 72 k-points, 5 steps): 13 s on 16 vCPUs (AMD EPYC).", "r²SCAN+rVV10 single point with band energies (14 atoms, 4×4×4 k-mesh, bands at 92 k-points): 13 s on 16 vCPUs (AMD EPYC).", "r²SCAN+rVV10 single point with band energies (14 atoms, 4×4×4 k-mesh, bands at 4 k-points): 10 s on 4 vCPUs (AMD EPYC).", "Together these used 12 vCPU-minutes."]}}